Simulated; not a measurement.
{"formula": "PdAuGe2", "space_group": "P2_1/m", "property": "relaxed structure and formation energy", "method": {"name": "r²SCAN", "program": "dft", "known_error": "On alloys and other crystals with few anions or none in our tests, it missed measured formation enthalpies by 0.05 eV per atom and volumes by 1.5% on average. Its competing phases and elements may have used any of our builds. Put on one zero, their energies agreed within 0.13 meV per atom in nine of ten, but about one magnetic run in fifty ended in another state."}, "notes": ["The values with spin–orbit coupling rest on a further run, with no atom moved. All the others leave it out.", "The hull is built from a list of measured and predicted phases of these elements, in the same method. Most of those were relaxed by a learned potential and then loosely by DFT, which in a few left the potential's cell as it was.", "In our tests the cohesive energies of 22 transition metals missed by 0.4 eV per atom on average, and a compound carries its elements' errors in proportion.", "The states at the Fermi level are averaged over about 0.1 eV.", "A label such as Ge1 counts that element's sites, in the structure's order.", "The formation energy is relative to fcc Pd (ferromagnetic in r²SCAN, unlike the real metal; the moments lower that metal by about 10 meV per Pd atom), fcc Au and diamond Ge."], "caution": "Some of these results are doubtful; see the notes after them.", "structure": {"cell": {"a": 5.707, "b": 3.378, "c": 7.428, "beta": 102.05}, "sites": [["Pd", "2e", -0.0441, 0.25, 0.3308], ["Au", "2e", 0.7853, 0.25, 0.8978], ["Ge", "2e", 0.3202, 0.25, 0.8493], ["Ge", "2e", 0.6755, 0.25, 0.5423]], "relaxed_in": "r²SCAN", "before_relaxation": {"source": "a calculated one from the Alexandria database", "space_group": "P2_1/m", "cell": {"a": 5.084, "b": 4.45, "c": 7.008, "beta": 110.23}, "sites": [["Pd", "2e", 0.047, 0.25, 0.3887], ["Au", "2e", 0.7928, 0.25, 0.9614], ["Ge", "2e", 0.2447, 0.25, 0.806], ["Ge", "2e", 0.6552, 0.25, 0.5639]]}}, "values": {"formation_energy_eV_per_atom": -0.088, "energy_above_hull_meV_per_atom": 121, "cohesive_energy_eV_per_atom": 3.91, "band_gap_eV": 0.0, "states_at_fermi_level_per_eV_per_atom": 0.29, "unenhanced_sommerfeld_coefficient_mJ_per_K2_per_mol_of_atoms": 0.68, "density_g_per_cm3": 10.64, "volume_Å3_per_atom": 17.51, "magnetic_order": "none", "formation_energy_with_spin_orbit_eV_per_atom": -0.09, "band_gap_with_spin_orbit_eV": 0.0, "states_at_fermi_level_with_spin_orbit_per_eV_per_atom": 0.29, "dimensions_of_bonding": 3, "is_polar": false, "nearest_neighbours_Å": {"Pd–Ge": 2.47, "Au–Ge": 2.58}, "neighbours": {"Pd": "5 Ge (1 at 2.47, 2 at 2.50 and 2 at 2.71 Å), 2 Pd at 2.98 Å and 2 Au at 2.99 Å", "Au": "5 Ge (4 at 2.58 to 2.69 and 1 at 3.15 Å), 3 Pd (2 at 2.99 and 1 at 3.16 Å) and 2 Au at 3.10 Å", "Ge1": "2 Pd at 2.50 Å and 4 Au (1 at 2.60, 2 at 2.69 and 1 at 3.15 Å)", "Ge2": "3 Pd (1 at 2.47 and 2 at 2.71 Å), 1 Au at 2.58 Å and 2 Ge at 2.59 Å"}, "lowest_mixture_of_other_formulas": [{"formula": "PdGe", "space_group": "Pnma", "share_of_atoms": 0.5, "formation_energy_eV_per_atom": -0.418, "structure_is_from": "the Materials Project"}, {"formula": "Au", "share_of_atoms": 0.25}, {"formula": "Ge", "share_of_atoms": 0.25}], "energy_above_that_mixture_meV_per_atom": 121}, "notes_on_the_results": {"notes": ["DFT reaches this structure both by itself and after a learned potential has taken the relaxation's first steps. No distortion of lower symmetry was looked for, except any that an order of spins or orbitals brings, so the crystal may be unstable against one.", "The crystal's relaxation moved far from the starting structure.", "Another structure of this formula, one built by analogy with a form of PdAuSn₂, in space group P-3m1, lies 28 meV per atom below the crystal. That structure has a formation energy of −0.116 eV per atom and 18.1 Å³ per atom, and is listed with 4 atoms in its primitive cell. On its own mesh of k-points, that structure's gap is zero in r²SCAN.", "No lower state came from starting with parallel spins."]}, "run_times": {"relaxation_and_ground_state": ["The learned potential PET-MAD, first guess at the structure, which DFT may not use (8 atoms): 16 s on 4 vCPUs (AMD EPYC).", "r²SCAN single point, 5 runs (8 atoms): from 11 s (60 k-points, spin-polarised) to 31 s (240 k-points, spin-polarised, light settings) on 4 vCPUs (Intel Xeon), summing to 96 s.", "r²SCAN single point (8 atoms, 600 k-points): 13 s on 16 vCPUs (Intel Xeon).", "r²SCAN relaxation, 4 runs (8 atoms): from 23 s (270 k-points, 8 steps) to 54 s (270 k-points, 23 steps) on 16 vCPUs (Intel Xeon), summing to 2.4 min.", "r²SCAN relaxation (8 atoms, 96 k-points, 5 steps): 16 s on 4 vCPUs (Intel Xeon).", "r²SCAN single point with band energies (8 atoms, 320 k-points, bands at 404 k-points): 38 s on 16 vCPUs (Intel Xeon).", "r²SCAN single point with density of states (8 atoms, 120 k-points, 960-point k-mesh for the density of states): 22 s on 16 vCPUs (Intel Xeon).", "r²SCAN+SOC single point with density of states (8 atoms, 120 k-points, 960-point k-mesh for the density of states): 32 s on 16 vCPUs (Intel Xeon).", "Together these used 74 vCPU-minutes."]}}